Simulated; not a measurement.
{"property": "hyperfine couplings of a paramagnetic defect, as ESR and ENDOR would see them", "host": "wurtzite AlN", "formula": "AlN", "defect": "Pd on a site of Al", "symbol": "Pd_Al", "charge": -2, "spin_S": "1/2", "method": "Every coupling is calculated by DFT, and not measured, in the plane-wave PAW program VASP 6.6.1 (a patched build), with the tensors as in Szász, Hornos, Marsman and Gali (Phys. Rev. B 88, 075202). Each is under its method's name: the screened hybrid HSE06; DD-PBE0, an unscreened hybrid with a share of 1/ε∞ = 0.236 of exact exchange (with ε∞ from r²SCAN in our DFT code); the meta-GGA r²SCAN; or the GGA PBEsol. With less exact exchange a trapped carrier tends to spread further. The cell has 160 sites, on r²SCAN's lattice from our DFT code, with the Γ point alone, a cutoff of 400 eV and the PAW files Al_GW, N and Pd_sv_GW. The starting structure and the spin came from an earlier search over sites, shapes and spins, in r²SCAN and HSE06 in our DFT code. HSE06 relaxed it at that spin, aiming at forces under 0.05 eV/Å. Each method was then made self-consistent at that one structure and spin, from HSE06's orbitals. To show the one k-point's error, which is probably smaller in the hybrids, PBEsol was also run on a 2×2×2 Monkhorst–Pack mesh. The contact term includes VASP's perturbative term for the core's polarisation at N and Pd, which VASP finds with a GGA's potential in every method. It leaves out the frozen core's polarisation at Al. No quadrupole coupling is given for Pd, as the field gradient there depends too much on the PAW file or on spin–orbit coupling. The calculation is scalar-relativistic, with no spin–orbit coupling, and so has no g shift and no orbital term. It has no vibrations either. Nuclear spins, moments and abundances are from EasySpin's table, after Stone (IAEA INDC(NDS)-0658 and 0650).", "lab_check": "For transition-metal guests' own nuclei, the method missed its check against 28 measured couplings: HSE06's median error in a coupling's size was 39%, with 8 within 30%. DD-PBE0's was 39%, r²SCAN's 51% and PBEsol's 48%. Even the 16 d³ and d⁵ ions of V to Fe, which have little orbital moment, were all too small in size in HSE06, by 30 to 57%. The 5 d⁷ and d⁸ ions of Co, Ni and Cu, whose orbital term is left out, were all too large, by 15 to 216%. For nuclei other than transition-metal guests' own, the method passed its check against 73 measured couplings of 45 centres: HSE06's median error in a coupling's size was 7%, with 65 within 30%. DD-PBE0's was 7%, r²SCAN's 10% and PBEsol's 19%. HSE06's median error in 16 measured quadrupole couplings' sizes was 8%, and 58 of 71 centres had the point group of their source's model. Signs weren't checked, and many of the measured values were read from abstracts or from others' tables. Another 8 measured centres have no finished calculation.", "known_error": "In tests in HSE06 on a few centres, the largest coupling of the atom with the most spin changed by up to 7% in a cell twice as large (5 centres, in SiC, AlN, Si₃N₄ and HfO₂), by up to 3% with a higher cutoff and finer grids (9 centres), and by under 1% when relaxed further (10). In the first two of those tests, weaker couplings changed by up to 11% and 6%. All of those were at the Γ point. For five more centres in smaller cells of InGaZnO₄, In₂O₃ and ZnO, three of them at a mean-value point, the higher cutoff and finer grids changed none by over 4%. In narrower gaps the spin reaches further, and the errors are larger: for Se⁺ in Si, in PBEsol, 512 sites on a mesh changed the nearest Si's coupling by about 20%, and a weaker one by over a factor of two. Each PAW file was tested on a few small radicals or free ions, against all-electron X2C in PySCF in the same functional, with the coupling's operator by our own code. Each isotope below has VASP's error in a for the worst test with s-like spin, and for the worst with pure p or d spin, whose a comes from polarisation alone, where there was such a test. Those errors are percentages of the all-electron HSE06 value, and a positive one lies on the side away from zero. With p or d spin, much of r²SCAN's and PBEsol's difference from HSE06 in a is this error in the core's treatment, so b and the atoms' spins compare the functionals more fairly. The field gradients weren't tested in that way. Quadrupole couplings of B, Zn, Ga, Ge and In may be somewhat off. Searching 47 defects again, with three times the random moves, found a state that was over 0.1 eV lower at 5 of their 154 stable charges (3%), all in oxides.", "definitions": "Couplings are for H = S·A·I, with the state's whole spin S, and include the sign of the isotope's magnetic moment. The isotropic part a is the contact term. The axial part b is half of the dipolar principal value of largest size, so an axial tensor has a + 2b along its axis and a − b across it. At g = 2, 28.0 MHz splits a line by 1 mT. Vzz is the electric field gradient's principal value of largest size, and η is |Vxx − Vyy|/|Vzz|. In the methods other than HSE06, b and Vzz are from the principal values whose axes lie nearest to HSE06's. An atom's spin is the net spin, in electrons, of all the space that is nearer to it than to any other atom, so a vacancy's is shared among its neighbours. The parts by angular momentum are those within its PAW sphere, which misses much of a diffuse orbital and can take in some of a neighbour's. Places are in Å from the defect's middle. They and the axes are in the Cartesian frame of the primitive cell below. A small v is a vacancy.", "notes": ["Spin lies in the d shell of Pd. Except in high-spin d⁵ and octahedral d³, the missing orbital term can change its couplings by up to a factor of three, or even their sign.", "The quadrupole coupling of Al may be somewhat too small, through its PAW file."], "structure_in_HSE06": {"in_words": "One Pd lies on a 4-fold site of Al, with 4 N at 2.15 to 2.31 Å.", "atoms_as_element_x_y_z_spin": ["Pd 0.00 0.00 0.00 0.72", "N -0.09 -0.06 2.15 0.10", "N -0.11 2.05 -0.76 0.05", "N 1.72 -1.14 -0.76 0.05", "N -1.88 -1.11 -0.76 0.01"]}, "spin_on_all_atoms_by_element": {"HSE06": {"Al": 0.03, "N": 0.26, "Pd": 0.72}, "DD-PBE0": {"Al": 0.03, "N": 0.26, "Pd": 0.71}, "r²SCAN": {"Al": 0.03, "N": 0.31, "Pd": 0.66}, "PBEsol": {"Al": 0.05, "N": 0.36, "Pd": 0.59}, "PBEsol on the mesh": {"Al": 0.05, "N": 0.36, "Pd": 0.59}}, "isotopes": {"¹⁰⁵Pd": {"I": "5/2", "γ/2π_MHz/T": -1.959, "Q_barn": 0.66, "natural_abundance_percent": 22.33, "tests_on_radicals": {"with pure d spin": {"all_electron_a_in_HSE06_MHz": 134, "VASP's_error_percent": {"HSE06": 2, "r²SCAN": 11, "PBEsol": 0}}}}, "¹⁴N": {"I": "1", "γ/2π_MHz/T": 3.078, "Q_barn": 0.02044, "natural_abundance_percent": 99.632, "tests_on_radicals": {"with s-like spin": {"all_electron_a_in_HSE06_MHz": 127, "VASP's_error_percent": {"HSE06": 2, "r²SCAN": 13, "PBEsol": 5}}, "with pure p spin": {"all_electron_a_in_HSE06_MHz": 26.2, "VASP's_error_percent": {"HSE06": 6, "r²SCAN": 67, "PBEsol": 22}}, "VASP's_error_in_b_in_HSE06_percent": 3}}, "²⁷Al": {"I": "5/2", "γ/2π_MHz/T": 11.103, "Q_barn": 0.1466, "natural_abundance_percent": 100.0, "tests_on_radicals": {"with s-like spin": {"all_electron_a_in_HSE06_MHz": 640, "VASP's_error_percent": {"HSE06": -1, "r²SCAN": -5, "PBEsol": 0}}, "with pure p spin": {"all_electron_a_in_HSE06_MHz": -118, "VASP's_error_percent": {"HSE06": 4, "r²SCAN": 11, "PBEsol": -4}}, "VASP's_error_in_b_in_HSE06_percent": 0}}}, "about_the_shells": "No symmetry was imposed on the runs. The approximate point group has those of the crystal's operations that keep the nearby atoms within 0.07 Å (0.2 Å in a flexible network, if its bonds match), and the main spins and their couplings within 15%, in HSE06 or on a mesh if one was run. Spins and tensors are averaged over it, since the supercell and its k-point often have less symmetry than the defect. Where they split like nuclei by more than that, the group found is too low. A shell is the nuclei of one element that lie about as far from the defect's middle and whose principal values match within about 5% of the largest, by symmetry or by chance. Its values are their mean, and its place, neighbours and axis are those of one of them. Only the defect's own atoms, those with the most spin and the most strongly coupled are given, and none that lies nearly as close to the defect's image in the next cell. The values are for one frozen structure, whose spin can be gathered on fewer atoms than ESR finds. A real centre that hops or tunnels between like distortions shows their average, and one on another of the host's sites may differ.", "approximate_point_group": "Cs", "shells": [{"nucleus": "¹⁰⁵Pd", "count": 1, "role": "the defect's own and the one with the most spin in HSE06", "place_Å": "0.00 0.00 0.00", "neighbours": "4 N at 2.15 to 2.31 Å", "spin_on_each_atom": {"HSE06": 0.718, "DD-PBE0": 0.714, "r²SCAN": 0.662, "PBEsol": 0.59, "PBEsol on the mesh": 0.591}, "spin_in_its_sphere_in_HSE06": {"p": 0.012, "d": 0.644}, "isotropic_a_MHz": {"HSE06": 79.5, "DD-PBE0": 80.4, "r²SCAN": 89.1, "PBEsol": 40.3, "PBEsol on the mesh": 40.1}, "core's_part_of_a_in_HSE06_MHz": 22.3, "axial_b_MHz": {"HSE06": -39.2, "DD-PBE0": -39.1, "r²SCAN": -36.3, "PBEsol": -34.0, "PBEsol on the mesh": -34.3}, "principal_values_in_HSE06_MHz": [148, 89.8, 1.18], "axis_of_b_in_HSE06": "-0.01 -0.01 1.00"}, {"nucleus": "¹⁴N", "count": 1, "place_Å": "-0.09 -0.06 2.15", "from_the_nearest_atom_with_the_most_spin_Å": 2.15, "neighbours": "3 Al at 1.82 Å and 1 Pd at 2.15 Å", "spin_on_each_atom": {"HSE06": 0.102, "DD-PBE0": 0.103, "r²SCAN": 0.126, "PBEsol": 0.14, "PBEsol on the mesh": 0.141}, "spin_in_its_sphere_in_HSE06": {"s": 0.006, "p": 0.064}, "isotropic_a_MHz": {"HSE06": 13.7, "DD-PBE0": 13.5, "r²SCAN": 16.6, "PBEsol": 11.3, "PBEsol on the mesh": 11.6}, "core's_part_of_a_in_HSE06_MHz": -4.89, "axial_b_MHz": {"HSE06": 5.42, "DD-PBE0": 5.48, "r²SCAN": 6.61, "PBEsol": 6.97, "PBEsol on the mesh": 7.01}, "principal_values_in_HSE06_MHz": [24.5, 8.3, 8.24], "axis_of_b_in_HSE06": "-0.10 -0.06 0.99", "quadrupole_coupling_eQVzz/h_MHz": {"HSE06": 1.43, "DD-PBE0": 1.44, "r²SCAN": 1.63, "PBEsol": 1.88, "PBEsol on the mesh": 1.86}, "η_in_HSE06": 0.01}, {"nucleus": "²⁷Al", "count": 1, "place_Å": "-0.09 -0.07 -5.04", "from_the_nearest_atom_with_the_most_spin_Å": 5.04, "neighbours": "4 N at 1.89 Å", "spin_on_each_atom": {"HSE06": 0.004, "DD-PBE0": 0.004, "r²SCAN": 0.005, "PBEsol": 0.005, "PBEsol on the mesh": 0.005}, "spin_in_its_sphere_in_HSE06": {"s": 0.001, "p": 0.002}, "isotropic_a_MHz": {"HSE06": 10.2, "DD-PBE0": 10.4, "r²SCAN": 11.9, "PBEsol": 13.1, "PBEsol on the mesh": 12.9}, "axial_b_MHz": {"HSE06": 0.99, "DD-PBE0": 1.0, "r²SCAN": 1.09, "PBEsol": 1.17, "PBEsol on the mesh": 1.2}, "principal_values_in_HSE06_MHz": [12.2, 9.19, 9.18], "axis_of_b_in_HSE06": "-0.02 -0.01 1.00", "quadrupole_coupling_eQVzz/h_MHz": {"HSE06": 0.13, "DD-PBE0": 0.13, "r²SCAN": 0.19, "PBEsol": 0.14, "PBEsol on the mesh": 0.13}}, {"nucleus": "¹⁴N", "count": 1, "place_Å": "-0.09 -0.07 -3.15", "from_the_nearest_atom_with_the_most_spin_Å": 3.15, "neighbours": "4 Al at 1.89 to 1.91 Å", "spin_on_each_atom": {"HSE06": 0.025, "DD-PBE0": 0.025, "r²SCAN": 0.028, "PBEsol": 0.03, "PBEsol on the mesh": 0.03}, "spin_in_its_sphere_in_HSE06": {"s": 0.003, "p": 0.014}, "isotropic_a_MHz": {"HSE06": 8.08, "DD-PBE0": 8.12, "r²SCAN": 9.35, "PBEsol": 9.03, "PBEsol on the mesh": 8.98}, "core's_part_of_a_in_HSE06_MHz": -0.94, "axial_b_MHz": {"HSE06": 1.18, "DD-PBE0": 1.19, "r²SCAN": 1.32, "PBEsol": 1.35, "PBEsol on the mesh": 1.35}, "principal_values_in_HSE06_MHz": [10.4, 6.9, 6.89], "axis_of_b_in_HSE06": "0.09 0.05 0.99", "quadrupole_coupling_eQVzz/h_MHz": {"HSE06": -0.09, "DD-PBE0": -0.09, "r²SCAN": -0.09, "PBEsol": -0.1, "PBEsol on the mesh": -0.08}}, {"nucleus": "¹⁴N", "count": 2, "place_Å": "1.72 -1.14 -0.76", "from_the_nearest_atom_with_the_most_spin_Å": 2.2, "neighbours": "3 Al at 1.79 to 1.82 Å and 1 Pd at 2.20 Å", "spin_on_each_atom": {"HSE06": 0.048, "DD-PBE0": 0.049, "r²SCAN": 0.057, "PBEsol": 0.065, "PBEsol on the mesh": 0.064}, "spin_in_its_sphere_in_HSE06": {"s": 0.002, "p": 0.029}, "isotropic_a_MHz": {"HSE06": 3.84, "DD-PBE0": 3.78, "r²SCAN": 5.32, "PBEsol": 2.8, "PBEsol on the mesh": 2.84}, "core's_part_of_a_in_HSE06_MHz": -2.25, "axial_b_MHz": {"HSE06": 2.68, "DD-PBE0": 2.7, "r²SCAN": 3.1, "PBEsol": 3.22, "PBEsol on the mesh": 3.16}, "principal_values_in_HSE06_MHz": [9.2, 1.3, 1.02], "axis_of_b_in_HSE06": "-0.58 0.14 0.80", "quadrupole_coupling_eQVzz/h_MHz": {"HSE06": 0.94, "DD-PBE0": 0.94, "r²SCAN": 1.01, "PBEsol": 1.16, "PBEsol on the mesh": 1.14}, "η_in_HSE06": 0.53}, {"nucleus": "²⁷Al", "count": 1, "place_Å": "-1.65 -0.97 2.43", "from_the_nearest_atom_with_the_most_spin_Å": 3.09, "neighbours": "4 N at 1.82 to 1.92 Å", "spin_on_each_atom": {"HSE06": 0.004, "DD-PBE0": 0.004, "r²SCAN": 0.003, "PBEsol": 0.005, "PBEsol on the mesh": 0.005}, "spin_in_its_sphere_in_HSE06": {"s": -0.001, "d": 0.002}, "isotropic_a_MHz": {"HSE06": -5.19, "DD-PBE0": -5.17, "r²SCAN": -6.54, "PBEsol": -5.36, "PBEsol on the mesh": -5.36}, "axial_b_MHz": {"HSE06": 0.53, "DD-PBE0": 0.52, "r²SCAN": 0.48, "PBEsol": 0.39, "PBEsol on the mesh": 0.38}, "principal_values_in_HSE06_MHz": [-6.11, -5.32, -4.13], "axis_of_b_in_HSE06": "-0.41 -0.23 0.88", "quadrupole_coupling_eQVzz/h_MHz": {"HSE06": -6.85, "DD-PBE0": -6.85, "r²SCAN": -6.57, "PBEsol": -6.51, "PBEsol on the mesh": -6.44}, "η_in_HSE06": 0.72}, {"nucleus": "²⁷Al", "count": 1, "place_Å": "-1.66 -0.97 -2.55", "from_the_nearest_atom_with_the_most_spin_Å": 3.2, "neighbours": "4 N at 1.81 to 1.91 Å", "spin_on_each_atom": {"HSE06": 0.002, "DD-PBE0": 0.002, "r²SCAN": 0.002, "PBEsol": 0.003, "PBEsol on the mesh": 0.003}, "spin_in_its_sphere_in_HSE06": {"d": 0.001}, "isotropic_a_MHz": {"HSE06": 2.79, "DD-PBE0": 2.89, "r²SCAN": 3.06, "PBEsol": 4.39, "PBEsol on the mesh": 4.36}, "axial_b_MHz": {"HSE06": 0.49, "DD-PBE0": 0.49, "r²SCAN": 0.5, "PBEsol": 0.59, "PBEsol on the mesh": 0.56}, "principal_values_in_HSE06_MHz": [3.78, 2.6, 1.98], "axis_of_b_in_HSE06": "0.27 0.16 0.95", "quadrupole_coupling_eQVzz/h_MHz": {"HSE06": -6.47, "DD-PBE0": -6.47, "r²SCAN": -6.2, "PBEsol": -6.17, "PBEsol on the mesh": -6.2}, "η_in_HSE06": 0.02}, {"nucleus": "²⁷Al", "count": 2, "place_Å": "1.48 -0.98 -2.56", "from_the_nearest_atom_with_the_most_spin_Å": 3.11, "neighbours": "4 N at 1.82 to 1.91 Å", "spin_on_each_atom": {"HSE06": 0.007, "DD-PBE0": 0.007, "r²SCAN": 0.007, "PBEsol": 0.009, "PBEsol on the mesh": 0.009}, "spin_in_its_sphere_in_HSE06": {"d": 0.002}, "isotropic_a_MHz": {"HSE06": 2.06, "DD-PBE0": 2.24, "r²SCAN": 2.35, "PBEsol": 4.23, "PBEsol on the mesh": 4.6}, "axial_b_MHz": {"HSE06": -0.58, "DD-PBE0": -0.59, "r²SCAN": -0.62, "PBEsol": -0.7, "PBEsol on the mesh": -0.69}, "principal_values_in_HSE06_MHz": [3.16, 2.13, 0.9], "quadrupole_coupling_eQVzz/h_MHz": {"HSE06": -5.52, "DD-PBE0": -5.52, "r²SCAN": -5.25, "PBEsol": -5.22, "PBEsol on the mesh": -5.25}, "η_in_HSE06": 0.17}], "agreement_between_methods": {"about": "Each is against HSE06. The overlap is 1 − Σ|s − s′|/Σ(|s| + |s′|) over all atoms, and is 1 where their spins are the same. The counts and the mean are over the shells above that have a principal value of 5 MHz or more in HSE06, and the mean is of the changes' sizes, in the principal value whose axis lies nearest to that of HSE06's largest. DD-PBE0 has nearly HSE06's share of exact exchange in this host, so their agreement is little test.", "DD-PBE0": {"overlap_of_the_atoms'_spins": 1.0, "shells_with_the_same_sign_of_a": "6 of 6", "same_strongest_shell": true, "mean_change_in_the_largest_principal_value_percent": 1}, "r²SCAN": {"overlap_of_the_atoms'_spins": 0.94, "shells_with_the_same_sign_of_a": "6 of 6", "same_strongest_shell": true, "mean_change_in_the_largest_principal_value_percent": 17}, "PBEsol": {"overlap_of_the_atoms'_spins": 0.87, "shells_with_the_same_sign_of_a": "6 of 6", "same_strongest_shell": true, "mean_change_in_the_largest_principal_value_percent": 13}}, "host_crystal": {"space_group": "P6_3mc", "primitive_cell_Å": ["3.1071 0.0000 0.0000", "-1.5536 2.6908 0.0000", "0.0000 0.0000 4.9789"], "supercell_matrix": [[-4, 0, 0], [1, -2, 2], [2, 5, 0]], "nearest_image_Å": 12.4}, "run_times": ["a rough start in PBEsol or PBEsol+U, an HSE06 relaxation, and the couplings in HSE06 and then in the three other methods, and in PBEsol on a mesh, in VASP (160 atoms): 3,156 s on 16 vCPUs (Intel Xeon)."]}